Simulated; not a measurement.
{"formula": "Mg4ZrPd5", "space_group": "P4/mmm", "property": "relaxed structure and formation energy", "method": {"name": "r²SCAN", "program": "dft", "known_error": "On alloys and other crystals with few anions or none in our tests, it missed measured formation enthalpies by 0.05 eV per atom and volumes by 1.5% on average. Its competing phases and elements may have used any of our builds. Put on one zero, their energies agreed within 0.13 meV per atom in nine of ten, but about one magnetic run in fifty ended in another state."}, "notes": ["A learned potential took the relaxation's first steps, and DFT finished it. No distortion of lower symmetry was looked for, except any that an order of spins or orbitals brings, so the crystal may be unstable against one.", "The hull is built from a list of measured and predicted phases of these elements, in the same method. Most of those were relaxed by a learned potential and then loosely by DFT, which in a few left the potential's cell as it was.", "In our tests the cohesive energies of 22 transition metals missed by 0.4 eV per atom on average, and a compound carries its elements' errors in proportion.", "The states at the Fermi level are averaged over about 0.1 eV.", "A label such as Mg1 counts that element's sites, in the structure's order.", "The formation energy is relative to hcp Mg, ω-Zr (lower in r²SCAN than its usual form) and fcc Pd (ferromagnetic in r²SCAN, unlike the real metal; the moments lower that metal by about 10 meV per Pd atom).", "Our list of phases has no other structure of this formula, so none was compared."], "caution": "Some of these results are doubtful; see the notes after them.", "values": {"formation_energy_eV_per_atom": -0.7, "energy_above_hull_meV_per_atom": 10, "cohesive_energy_eV_per_atom": 4.0, "band_gap_eV": 0.0, "states_at_fermi_level_per_eV_per_atom": 0.45, "unenhanced_sommerfeld_coefficient_mJ_per_K2_per_mol_of_atoms": 1.06, "density_g_per_cm3": 7.38, "volume_Å3_per_atom": 16.22, "magnetic_order": "antiferromagnetic", "kind_of_order_is_decided_in_this_method": false, "net_moment_μB_per_formula_unit": 0.0, "dimensions_of_bonding": 3, "is_polar": false, "nearest_neighbours_Å": {"Mg–Pd": 2.73, "Zr–Pd": 2.89}, "neighbours": {"Mg1": "8 Pd (4 at 2.73 and 4 at 2.75 Å) and 4 Mg at 3.11 Å", "Mg2": "8 Pd at 2.73 Å and 4 Mg at 3.11 Å", "Zr": "8 Pd at 2.89 Å and 4 Zr at 3.11 Å", "Pd1": "8 Mg at 2.73 Å and 4 Pd at 3.11 Å", "Pd2": "4 Mg at 2.75 Å, 4 Zr at 2.89 Å and 4 Pd at 3.11 Å", "Pd3": "8 Mg at 2.73 Å and 4 Pd at 3.11 Å"}, "shortest_distances_of_other_pairs_Å": {"Mg–Zr": 3.54}, "lowest_mixture_of_other_formulas": [{"formula": "MgPd", "space_group": "Pm-3m", "share_of_atoms": 0.6, "formation_energy_eV_per_atom": -0.717, "structure_is_from": "the Materials Project"}, {"formula": "MgZrPd2", "space_group": "Fm-3m", "share_of_atoms": 0.4, "formation_energy_eV_per_atom": -0.7, "structure_is_from": "the Materials Project"}], "energy_above_that_mixture_meV_per_atom": 10}, "structure": {"cell": {"a": 3.11, "c": 16.776}, "sites": [["Mg", "2g", 0, 0, 0.2108], ["Mg", "2g", 0, 0, 0.4039], ["Zr", "1a", 0, 0, 0], ["Pd", "1d", 0.5, 0.5, 0.5], ["Pd", "2h", 0.5, 0.5, 0.1122], ["Pd", "2h", 0.5, 0.5, 0.3077]], "relaxed_in": "r²SCAN", "before_relaxation": {"source": "a calculated one from the Alexandria database", "space_group": "P4/mmm", "cell": {"a": 3.171, "c": 16.578}, "sites": [["Mg", "2g", 0, 0, 0.2109], ["Mg", "2g", 0, 0, 0.4042], ["Zr", "1a", 0, 0, 0], ["Pd", "1d", 0.5, 0.5, 0.5], ["Pd", "2h", 0.5, 0.5, 0.1116], ["Pd", "2h", 0.5, 0.5, 0.3082]]}}, "notes_on_the_results": {"notes": ["The magnetic order is undecided, since the lowest states are too close to rank with confidence. DFT often gives a metal weak moments that the real one lacks, so this one's may not be real."]}, "run_times": {"relaxation_and_ground_state": ["The learned potential PET-MAD, first guess at the structure, which DFT may not use (10 atoms): 15 s on 4 vCPUs (AMD EPYC).", "r²SCAN single point, 4 runs (10 atoms): from 9 s (256 k-points, light settings) to 30 s (512 k-points, spin-polarised) on 4 vCPUs (AMD EPYC), summing to 67 s.", "r²SCAN single point, 6 runs (20 atoms, spin-polarised): from 13 s (128 k-points, light settings) to 30 s (256 k-points) on 16 vCPUs (AMD EPYC), summing to 2.0 min.", "r²SCAN relaxation (10 atoms, 256 k-points, spin-polarised, 7 steps): 22 s on 16 vCPUs (AMD EPYC).", "r²SCAN single point with band energies (20 atoms, 256 k-points, bands at 113 k-points, spin-polarised): 51 s on 16 vCPUs (AMD EPYC).", "Together these used 57 vCPU-minutes."]}}